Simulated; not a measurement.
{"formula": "LaPaN2Se", "space_group": "I4mm", "property": "refractive index and optical absorption", "method": {"name": "r²SCAN by independent particles, moved to HSE06's gap, without excitons, local fields, phonons or spin–orbit coupling", "program": "dft", "known_error": "In our tests on 54 crystals with direct gaps over 1.2 eV, it missed the refractive index measured below the gap by 3% on average, while Abbe numbers were about a quarter too high, and absorption near the edge was often only half the measured."}, "notes": ["The onsets share the error of HSE06's gap. In our three tests on gaps that end in an empty f level, HSE06 without spin–orbit coupling lay 0 to 1.1 eV above the measured optical gap.", "The remaining notes are on the crystal's structure and ground state.", "Few compounds of Pa have been made, so a missing competing phase is likelier than usual.", "The gap in r²SCAN is typically 20 to 30% too narrow, by our tests."], "caution": "Some of these results are doubtful; see the notes after them.", "values": {"refractive_index_at_long_wavelengths": 2.84, "electronic_permittivity": 8.06, "refractive_index_at_589_nm": 3.11, "refractive_index_at_589_nm_by_polarisation": {"across c": 3.19, "along c": 2.93}, "birefringence_at_long_wavelengths": 0.197, "birefringence_at_589_nm": 0.266, "abbe_number": null, "onset_of_direct_absorption_at_1_per_μm_eV": 2.7, "onset_above_band_gap_eV": 0.21, "onset_of_direct_absorption_at_10_per_μm_eV": 3.06, "direct_absorption_at_589_nm_per_μm": 0, "efficiency_of_an_ideal_solar_cell_0.5_μm_thick_by_direct_absorption_percent": 8.9}, "structure": {"cell": {"a": 3.942, "c": 12.613}, "sites": [["La", "2a", 0, 0, 0], ["Pa", "2a", 0, 0, 0.3122], ["N", "4b", 0, 0.5, 0.3878], ["Se", "2a", 0, 0, 0.6546]], "relaxed_in": "r²SCAN", "starting_structure": "a calculated one from the Alexandria database"}, "ground_state": {"method": "r²SCAN", "program": "dft", "energy_above_hull_meV_per_atom": 48, "magnetic_order": "none"}, "notes_on_the_results": {"notes": ["Every transition is moved up by 0.66 eV, which makes the least direct gap 2.54 eV, as in HSE06. The band gap in HSE06 is 2.49 eV, and without phonons nothing is absorbed between the two.", "The transition across r²SCAN's least direct gap, at Γ, is weak: its Kane energy 2|p|²/m is 0.26 eV, as a mean over polarisations (0.39 across c and 0.00 along c). That is summed over the 2 transitions within about 0.03 eV of the lowest. The first transition at that point whose mean Kane energy is 1 eV or more lies 0.28 eV higher.", "Some polarisation reaches 1 per μm at 2.65 eV, and at 2.97 eV all of them do, a spread of 0.32 eV. By axis, it is first reached at 2.65 eV across c and 2.97 eV along c.", "Up to 10 eV, the mean ε₂, smoothed by 0.1 eV, has peaks of 11 at 3.8 eV, 12 at 4.5 eV, 9.4 at 5.8 eV and 6.0 at 9.5 eV.", "The mean index rises by 0.3013 from 656 to 486 nm, for an Abbe number of 7.0, which doesn't count, since the crystal absorbs at or near those wavelengths.", "Sunlight (AM1.5G) offers 6.4 mA/cm² above the band gap of 2.49 eV, of which a film 500 nm thick on a mirror, with no reflection at its front, absorbs 4.4 by direct transitions. With only the radiative loss of a perfect absorber with that gap, a film's efficiency would be 8.9%.", "If p, d or f levels of Pa form a band edge, spin–orbit coupling mixes them, which can brighten a weak or forbidden transition, though not one that parity forbids, and can shrink the spread between polarisations. r²SCAN misplaces the f levels of La and Pa, so the transitions from or to them are unreliable.", "Spin–orbit coupling, which is left out, narrows the least direct gap by 0.17 eV, and may move the onsets by as much.", "The remaining notes are on the crystal's structure and ground state.", "The crystal lies 48 meV per atom above another structure of this formula, one from our own calculations in space group Amm2."]}, "run_times": {"this_property": ["HSE06 single point with band energies (5 atoms, 147 k-points, bands at 4 k-points): 71 s on 16 vCPUs (Intel Xeon).", "r²SCAN single point with independent-particle optics (5 atoms, 147 k-points, 69 bands, k·p interpolation between the k-points): 25 s on 4 vCPUs (Intel Xeon).", "r²SCAN single point with independent-particle optics (5 atoms, 147 k-points, 1 k-point for the optics, 33 empty bands): 10 s on 4 vCPUs (Intel Xeon).", "Together these used 21 vCPU-minutes."]}}